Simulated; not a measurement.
{"formula": "K4(CO3)2·3H2O", "space_group": "C2/c", "property": "lattice thermal conductivity", "of": {"temperature_K": 600}, "method": {"name": "the phonons' Boltzmann equation with three-phonon, four-phonon and isotope scattering, and wave-like tunnelling between branches, on forces from r²SCAN+rVV10", "program": "The DFT code, phono3py 4.13 and FourPhonon 1.3, with our own scripts for the force constants", "known_error": "In our tests near 300 K, some in PBEsol, crystals that were too anharmonic for this method or had imaginary modes came out at 0.3 to 4 times the measured value."}, "notes": ["An element's sites are numbered in the order in which the structure lists them.", "Wavevectors q are in the reciprocal axes of the conventional cell. After ≡ comes the shortest equivalent one.", "The remaining notes are on the crystal's structure and ground state.", "The gap in r²SCAN+rVV10 is typically 20 to 30% too narrow, by our tests."], "caution": "Some of these results are doubtful; see the notes after them.", "values": {"conductivity_W_per_m_K": null}, "structure": {"cell": {"a": 11.743, "b": 13.552, "c": 7.032, "beta": 120.51}, "sites": [["K", "4e", 0, 0.1135, 0.25], ["K", "4e", 0, 0.8159, 0.25], ["K", "8f", 0.1448, 0.3506, 0.5434], ["H", "8f", 0.0689, 0.453, 0.8481], ["H", "8f", 0.1771, 0.0275, 0.6287], ["H", "8f", 0.2128, 0.0721, 0.0478], ["C", "8f", 0.1913, 0.3249, 0.1509], ["O", "4e", 0, 0.4998, 0.25], ["O", "8f", 0.1047, 0.2693, 0.1546], ["O", "8f", 0.1478, 0.041, 0.08], ["O", "8f", 0.1748, 0.3566, 0.9643], ["O", "8f", 0.2033, 0.1506, 0.6663]], "relaxed_in": "r²SCAN+rVV10", "starting_structure": "a measured one from the Crystallography Open Database"}, "ground_state": {"method": "r²SCAN+rVV10", "program": "dft", "energy_above_hull_meV_per_atom": 0, "magnetic_order": "none"}, "notes_on_the_results": {"notes": ["The conductivity isn't settled, since at 600 K the calculated widths of its phonons are on average 49.9% of their frequencies, counting none as over 100%, and we trust this perturbation theory only up to 8%. Without four-phonon scattering, whose calculated rates are unsure once they are so high, the mean width would be 8.2%. The fitted force constants give no imaginary phonon.", "The solution itself came to 1.60 W/(m K), as a mean over directions. That and the figures below may be far off, and count as no values. In our tests, crystals that were too anharmonic mostly came out at 0.4 to 0.9 times their measured conductivities, but CuI at 4 times. The force constants were fitted to the forces in 70 randomly displaced supercells, with Born charges found by perturbation theory with r²SCAN.", "By direction, the solution came to 1.56 W/(m K) along a, 1.92 along b and 1.21 along c, and its principal values are 1.21, 1.68 and 1.92. The lowest lies along c.", "The heat capacity is 2.72 MJ/(m³ K). In displacements as large as classical thermal motion's, the cubic forces are 25% of the harmonic ones. The strongest bonds set that figure, which says little of a loosely held atom. Over all the modes, most of which carry little heat, the phonons' widths are on average 49.9% of their frequencies, and would be 8.2% without four-phonon scattering. Four-phonon collisions make 67% of the scattering of those that carry the heat.", "Half of the heat is carried by phonons below 44 cm⁻¹, and nine tenths below 180, in a spectrum that reaches 3391 and whose widest gap runs from 1712 to 3139. Half is carried by free paths of over 0.80 nm, in modes that hold 0.29% of the heat capacity. Half is carried by phonons that are faster than 2.4 km/s, and half by those that live longer than 0.39 ps. These medians follow whichever modes still carry the heat, so more scattering can raise them.", "By frequency, in steps of 50 cm⁻¹ from zero, the shares of the heat are 59, 19, 9, 5, 1 and 2%, with 5% above 300. By branch, counted from the lowest at each wavevector, the first 6 carry 22, 18, 2, 22, 2 and 2%, and the other 120 together 32%.", "These are the 8 modes with the largest shares of the heat on this mesh of 126 wavevectors, each with its number of equivalent wavevectors, its frequency, speed and lifetime, and their joint share: branch 4 at q = (0, 1/3, 0), ×2, 39 cm⁻¹, 4.6 km/s, 1.5 ps, 12.2%; branch 4 at q = (0, 0, 1/7), ×2, 44 cm⁻¹, 5.1 km/s, 0.84 ps, 7.8%; branch 1 at q = (1/3, 0, −1/7), ×2, 23 cm⁻¹, 2.4 km/s, 1.8 ps, 4.7%; branch 1 at q = (0, 1/3, 1/7), ×4, 27 cm⁻¹, 2.6 km/s, 1.0 ps, 4.3%; branch 2 at q = (0, 0, 1/7), ×2, 22 cm⁻¹, 2.7 km/s, 1.5 ps, 3.8%; branch 2 at q = (1/3, 0, −1/7), ×2, 26 cm⁻¹, 2.6 km/s, 1.1 ps, 3.4%; branch 1 at q = (0, 0, 1/7), ×2, 18 cm⁻¹, 2.5 km/s, 1.3 ps, 2.9%; branch 2 at q = (0, 1/3, 1/7), ×4, 30 cm⁻¹, 2.6 km/s, 0.52 ps, 2.3%. The modes nearest Γ also stand for the longer waves that the mesh misses, so their shares, and those of the lowest frequencies, depend on the mesh. The four-phonon rates are sampled at random, so the lifetime and share of a mode that is scattered mostly that way can be far off.", "It would be 14% higher without four-phonon scattering, the same with one isotope of each element, and the same by relaxation times. Tunnelling between modes gives 96% of it, or 1.5 W/(m K), which is left out of the shares of the heat above. In grains of 100 nm, whose walls scatter every phonon, it is 1.60 W/(m K), or 100% as much. That includes 1.5 W/(m K) of tunnelling, which was calculated again with the walls' scattering added to the modes' widths. Of the heat in those grains, tunnelling aside, half is carried below 44 cm⁻¹ and nine tenths below 182, and the lowest three branches carry 42%. With tunnelling, the conductivity within such a grain is 1.56 W/(m K) along a, 1.92 along b and 1.21 along c. Tunnelling isn't calculated again for the mean values without four-phonon scattering and with one isotope of each element, but is held at 1.5 W/(m K).", "By the fitted force constants, the lowest optical mode at Γ is 33 cm⁻¹, moving the atoms mostly along c, with 86% of its kinetic energy on O (82% on O1) and 11% on K; and the lowest mode of the waves that double the cell, at the zone-boundary point q = (1, 0, 0) ≡ (0, 1, 0), is 33 cm⁻¹, moving the atoms mostly along c, with 52% of its kinetic energy on K (29% on K3 and 14% on K2) and 39% on O (13% on O5 and 11% on O4). Under 40 cm⁻¹ the fit can be off by tens of cm⁻¹, and can hide a weak instability. A mode can be low because its atoms are heavy, so these shares needn't show which atom is held most loosely.", "At 600 K its phonons are strongly damped. Heat then also shifts their frequencies, which is left out, and can change the value by a third or more. The widths and the four-phonon share may be too high, and the conductivity too low, since the crystal has stiff bonds, with phonons up to 3391 cm⁻¹, and where such bonds swing, as in a molecular ion, this method can overstate four-phonon scattering. Hydrogen's zero-point motion is large, and its effect on the force constants is left out. In our test, r²SCAN gave LiH 1.5 times its measured conductivity, and NaH 3 times a pressed pellet's.", "A separate calculation of its harmonic spectrum, by frozen waves, found no imaginary mode at its own wavevectors."]}, "run_times": {"this_property": ["Drawing of randomly displaced supercells: 6 s on 4 vCPUs (Intel Xeon).", "r²SCAN+rVV10 single point, 74 runs: from 5 s (126 atoms, 2 k-points) to 55 s (210 atoms, 4 k-points) on 16 vCPUs, summing to 26 min.", "r²SCAN DFPT permittivity and Born charges with their ground state (42 atoms, 24 k-points, further k-points of its own for the field's response): 17 s on 16 vCPUs (AMD EPYC).", "phono3py and FourPhonon, phonon Boltzmann transport with three-phonon scattering and randomly sampled four-phonon processes, after a fit of force constants to given forces (42 atoms, 126 three-phonon q-points): 17 min on 16 vCPUs (AMD EPYC).", "Together these used 11 vCPU-hours."]}}